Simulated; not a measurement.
{"formula": "NdPS", "space_group": "Pnma", "property": "point defect", "of": {"defect": "As on S's site", "site": ["S", "4c", 0.4844, 0.25, 0.6894]}, "method": {"name": "HSE06 supercell at one k-point, with the atoms held where r²SCAN left them after a search in PBEsol, and corrected for its size", "program": "VASP 6.6.1, with our DFT code for the band gap and the permittivities, and pydefect 0.10.1 for the correction"}, "notes": ["Only the nearest neighbours are listed, so longer bonds may be left out.", "The remaining notes are on the crystal's structure and ground state.", "Nd is calculated as trivalent, with its 4f electrons held in the core, so their moment and levels are left out. Its PAW file is pslibrary's, regenerated with an added f projector that was set by agreement with VASP."], "caution": "Some of these results are doubtful; see the notes after them.", "structure": {"cell": {"a": 5.586, "b": 5.517, "c": 17.196}, "sites": [["Nd", "4c", 0.0164, 0.25, 0.148], ["Nd", "4c", 0.483, 0.25, 0.8626], ["P", "8d", 0.1949, 0.5451, 0.9972], ["S", "4c", 0.0124, 0.25, 0.3175], ["S", "4c", 0.4844, 0.25, 0.6894]], "relaxed_in": "r²SCAN", "starting_structure": "a calculated one from the Materials Project"}, "values": {"host_band_gap_eV": 0.76, "stable_charges": [1, 0, -1], "transition_levels": [{"charges": "+1/0", "above_valence_band_eV": 0.26, "below_conduction_band_eV": 0.5}, {"charges": "0/-1", "above_valence_band_eV": 0.49, "below_conduction_band_eV": 0.27}]}, "ground_state": {"method": "r²SCAN", "program": "our DFT code", "energy_above_hull_meV_per_atom": 0, "magnetic_order_without_4f_moments": "none"}, "notes_on_the_results": {"notes": ["Charges from +1 to −1 were calculated, in a supercell of 96 atoms whose images lie 11.2 Å apart. There, at one mean-value k-point, away from Γ, VASP relaxed ten defect structures with PBEsol, and then, with r²SCAN, the best at each charge that the defect held. A relaxation stops, often at its first step in the second functional, once it is predicted to gain under 4 meV more in the first or 8 meV in the second, and that gain is counted. One that runs out of steps may have up to 50 meV left. The size correction (after Kumagai and Oba) uses a static permittivity of 15.6 to 17.6 by axis. Of two sites it is on the one that is lowest at a charge of −1, by 0.09 eV in PBEsol. Its other charges were started only there, and on another site its levels may differ.", "VASP then ran HSE06 on four of the defect's structures and on the perfect cell, with the atoms held. Those are the states that were stable in r²SCAN or might become so, and the hybrid hasn't tested any other charge. The valence-band top is the perfect cell's highest level, moved by r²SCAN's step from its k-point to the true top, and the gap of 0.8 eV is HSE06's by our DFT code. The 4f electrons of Nd are held in the core, so any band edge, level or trapping that they would bring is left out.", "As the Fermi level rises through the gap, the defect's charge goes from +1 to 0, then −1. (+1/0) lies 0.26 eV above the valence-band top and 0.50 eV below the conduction-band bottom. (0/−1) lies 0.49 eV above the valence-band top and 0.27 eV below the conduction-band bottom.", "Counting from the valence-band top, the study from r²SCAN's energies, in the same gap, has (+1/0) at 0.16 eV; (0/−1) at 0.54 eV.", "At a charge of −1, it has 5 Nd at 2.85 to 2.96 Å, where S had 5 Nd at 2.85 to 2.98 Å. At a charge of 0, with one unpaired electron and 55% of the atoms' spin on one As, it has 5 Nd at 2.88 to 3.21 Å and 1 S at 3.51 Å, where S had 5 Nd at 2.85 to 2.98 Å and 1 S at 3.49 Å. At a charge of +1, it has 1 S at 2.37 Å and 4 Nd at 2.88 to 3.10 Å, where S had 5 Nd at 2.85 to 2.98 Å (of which 1 Nd is now 3.41 Å away), and lies 0.5 Å off the site.", "The charge 0 is stable by only 0.11 eV, which is within this method's error, so it may not be stable at all.", "The remaining notes are on the crystal's structure and ground state.", "Learned potentials relaxed some other structures of this formula and put them higher, and DFT didn't calculate them, so one may still be lower.", "In r²SCAN, a gap as narrow as this crystal's is often half the real one, or less."], "on_the_method": {"known_error": "Only two deep acceptors' levels were checked, which were 0.06 and 0.13 eV deeper than measured."}}, "run_times": {"this_property": ["Our DFT code, r²SCAN single point (24 atoms, 18 k-points): 12 s on 4 vCPUs (AMD EPYC).", "Our DFT code, HSE06 single point with band energies (24 atoms, 36 k-points, bands at 5 k-points): 7.1 min on 32 vCPUs (AMD EPYC).", "Our DFT code, r²SCAN single point with band energies (24 atoms, 36 k-points, bands at 4 k-points): 25 s on 4 vCPUs (AMD EPYC).", "Our DFT code, r²SCAN DFPT Γ-point phonons, permittivity and Born charges with their ground state (24 atoms, 50 k-points, 6×6×6 k-mesh for the field's response in a reduced basis): 22 min on 16 vCPUs (AMD EPYC).", "pydefect, finite-size charge corrections, 35 runs: 2 to 5 s each on 4 vCPUs (AMD EPYC), summing to 1.7 min.", "Its runs, timed or not, include those on the perfect crystal, and the semilocal search for the defect's structures."]}}